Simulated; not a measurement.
{"formula": "Ca2Cu4Zn3Al", "space_group": "P-4m2", "property": "optical response and colour of a metal", "method": {"name": "r²SCAN", "program": "dft", "known_error": "In our tests on 21 metals, its reflectance near 633 nm missed the measured one by 4 percentage points in the median, but by 19 to 28 in copper, TiN and AuAl₂, and in an earlier test by 38 in VN."}, "notes": ["The spectrum is that of independent particles, without local fields or spin–orbit coupling. The free electrons' damping isn't calculated, but taken as 0.1 eV. The transitions between bands are smeared by 0.1 eV, and their lifetimes, which would smooth peaks and dips, are left out.", "A reflectance is a flat surface's at normal incidence, and the colour is that of its mirror reflection in daylight. They and ε are means over polarisations. The film is free-standing and has that mean ε, and the sunlight is AM1.5G. The sphere is far smaller than the wavelength, and a value for a range is a mean over photon energy.", "r²SCAN puts the filled d bands of Cu too high, so any transitions from them begin too low, in a true metal by some tenths of an eV.", "The lowest plasmon is taken as the first energy at which ε₁ rises through zero with an ε₂ under 2, or under 5 if that zero is sharp. The strongest peak of energy loss can lie far higher. Over 8 eV ε₁ often grazes zero, so the plasmon can be many eV wide, and another zero could have counted. Its energy hasn't been tested against measurement."], "values": {"unscreened_plasma_energy_of_free_electrons_eV": 5.93, "least_unscreened_plasma_energy_over_polarisations_eV": 4.88, "polarisation_of_plasmon_and_onset": "across c", "lowest_plasmon_eV": 11.63, "interband_onset_eV": null, "reflectance_percent": {"450 nm": 72, "550 nm": 82, "633 nm": 84, "650 nm": 84}, "permittivity_at_633_nm": {"ε1": -19, "ε2": 8.8}, "interband_ε2": {"0.5 eV": 101, "0.75 eV": 65, "1 eV": 37, "1.25 eV": 28, "1.5 eV": 18, "2 eV": 7.8, "3 eV": 3.7, "5 eV": 4.5}, "plasmonic_quality_−ε1/ε2_at_633_nm": 2.2, "colour_CIELAB": {"L*": 93, "a*": -2, "b*": 7, "C*": 7}, "sunlight_absorbed_by_an_opaque_piece_percent": 19, "daylight_through_a_10_nm_film_percent": 38, "width_of_hyperbolic_range_eV": 0.0, "absorption_of_a_small_sphere_in_water_um2_per_um3": {"400 to 700 nm": 28, "700 to 1350 nm": 2.2}, "mean_interband_ε2_from_800_to_2500_nm": 45}, "structure": {"cell": {"a": 4.061, "c": 10.517}, "sites": [["Ca", "2g", 0, 0.5, 0.2473], ["Cu", "1a", 0, 0, 0], ["Cu", "1b", 0.5, 0.5, 0], ["Cu", "2g", 0, 0.5, 0.6382], ["Zn", "1c", 0.5, 0.5, 0.5], ["Zn", "2g", 0, 0.5, 0.8711], ["Al", "1d", 0, 0, 0.5]], "relaxed_in": "r²SCAN", "starting_structure": "a calculated one from the Alexandria database"}, "ground_state": {"method": "r²SCAN", "program": "dft", "energy_above_hull_meV_per_atom": 70, "magnetic_order": "none"}, "notes_on_the_results": {"notes": ["The free electrons' plasma energy is 5.93 eV (6.4 across c and 4.9 along c). The plasmon is given for light polarised across c, where the crystal conducts best. With the transitions between bands, the lowest plasmon lies at 11.63 eV, where that polarisation's ε₁ rises through zero and ε₂, with the free electrons' part, is 0.84.", "Up to 8 eV, the mean ε₂ of the transitions between bands has a local peak of 5.7 at 4.3 eV. For light polarised across c, the ε₂ of the transitions between bands is already over 1 at 0.3 eV, the lowest energy that is looked at, so no onset is given. A clear window, in which it stays under 1 just above the plasmon, is looked for only where the plasmon lies under 5 eV.", "Between 0.5 and 5 eV, a small sphere of it in water absorbs with its most prominent peak at 3.04 eV, where its cross-section for each volume is 84 μm² per μm³ and ε is −3.4 + 2.7i for the polarisation that absorbs most. By 5 eV that cross-section has risen further, to 111. The sphere's plasmon needs ε₁ near −3.5 and a small ε₂.", "From 3.77 eV to 4.16 eV, ε₁ is negative for one polarisation and positive for another. But to count as hyperbolic it has to be larger in size than ε₂ in both, and no such range is 0.05 eV wide. Within that stretch it comes nearest at 4.08 eV, where ε is −2.2 + 4.8i across c and 0.50 + 6.7i along c."]}, "run_times": {"this_property": ["r²SCAN single point with independent-particle optics (10 atoms, 324 k-points, 162-point k-mesh for the optics, 135 bands, k·p interpolation between the k-points): 2.2 min on 4 vCPUs (Intel Xeon)."]}}